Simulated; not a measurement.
{"formula": "ZnPSeS2", "space_group": "C2/m", "property": "infrared spectrum", "method": {"name": "r²SCAN+rVV10, from the harmonic vibrations at Γ and the Born charges, with the response to a field in r²SCAN", "program": "dft", "known_error": "In our tests of r²SCAN on 200 measured infrared and Raman lines of 41 crystals, half of the frequencies were within 1.6% and nine in ten within 7%, soft ones worst, but no intensity was compared with a measurement."}, "notes": ["By symmetry, the optical modes are 8Ag + 7Bg, seen in Raman spectra alone; and 5Au + 7Bu, seen in infrared spectra alone.", "Only a few kinds of bond are examined in naming a mode's motion, so it may also stretch others.", "The lines are at their harmonic, transverse frequencies. Stability away from Γ wasn't calculated. Intensities are areas, averaged over directions and for a mole of the formula as it's written. A relative one has the largest as 100, and is null where symmetry forbids the line. Brackets give the direction of the field that is absorbed. Only the main shares of the kinetic energy are given.", "The remaining notes are on the crystal's structure and ground state.", "The gap in r²SCAN+rVV10 is typically 20 to 30% too narrow, by our tests."], "values": {"infrared_active_lines": 12, "strongest_line_cm-1": 561, "its_intensity_km_per_mol": 481, "total_intensity_km_per_mol": 1561, "highest_polar_longitudinal_frequency_cm-1": 590, "lines": [{"frequency_cm-1": 52, "symmetry": "Bg", "relative_intensity": null, "raman_active": true, "kinetic_energy": "Zn 74%, Se 20%"}, {"frequency_cm-1": 70, "symmetry": "Ag", "relative_intensity": null, "raman_active": true, "kinetic_energy": "Se 47%, Zn 24%, S 23%", "motion": "turns P₂Se₂S₄ groups"}, {"frequency_cm-1": 78, "symmetry": "Bg", "relative_intensity": null, "raman_active": true, "kinetic_energy": "S 46%, Zn 26%, Se 22%", "motion": "turns P₂Se₂S₄ groups"}, {"frequency_cm-1": 89, "symmetry": "Bu (⊥ b)", "relative_intensity": 34, "raman_active": false, "kinetic_energy": "Zn 68%, Se 22%", "motion": "stretches Zn–S"}, {"frequency_cm-1": 109, "symmetry": "Bg", "relative_intensity": null, "raman_active": true, "kinetic_energy": "Zn 70%, Se 27%"}, {"frequency_cm-1": 113, "symmetry": "Au (∥ b)", "relative_intensity": 46, "raman_active": false, "kinetic_energy": "Zn 72%", "motion": "stretches Zn–Se and Zn–S"}, {"frequency_cm-1": 125, "symmetry": "Ag", "relative_intensity": null, "raman_active": true, "kinetic_energy": "Zn 67%, Se 17%"}, {"frequency_cm-1": 130, "symmetry": "Bu (⊥ b)", "relative_intensity": 1, "raman_active": false, "kinetic_energy": "S 32%, P 28%, Se 23%", "motion": "bends P₂Se₂S₄ groups"}, {"frequency_cm-1": 132, "symmetry": "Bu (⊥ b)", "relative_intensity": 7, "raman_active": false, "kinetic_energy": "Zn 44%, Se 37%", "motion": "stretches Zn–Se"}, {"frequency_cm-1": 161, "symmetry": "Au (∥ b)", "relative_intensity": 0, "raman_active": false, "kinetic_energy": "Se 50%, S 41%", "motion": "bends P₂Se₂S₄ groups"}, {"frequency_cm-1": 161, "symmetry": "Ag", "relative_intensity": null, "raman_active": true, "kinetic_energy": "Se 81%", "motion": "bends P₂Se₂S₄ groups"}, {"frequency_cm-1": 164, "symmetry": "Bg", "relative_intensity": null, "raman_active": true, "kinetic_energy": "S 50%, Zn 27%, Se 21%", "motion": "turns P₂Se₂S₄ groups"}, {"frequency_cm-1": 177, "symmetry": "Au (∥ b)", "relative_intensity": 8, "raman_active": false, "kinetic_energy": "S 97%", "motion": "bends P₂Se₂S₄ groups"}, {"frequency_cm-1": 211, "symmetry": "Bg", "relative_intensity": null, "raman_active": true, "kinetic_energy": "S 92%", "motion": "bends P₂Se₂S₄ groups"}, {"frequency_cm-1": 224, "symmetry": "Bu (⊥ b)", "relative_intensity": 20, "raman_active": false, "kinetic_energy": "S 73%, Se 23%", "motion": "bends P₂Se₂S₄ groups"}, {"frequency_cm-1": 224, "symmetry": "Ag", "relative_intensity": null, "raman_active": true, "kinetic_energy": "S 69%, Se 29%", "motion": "bends P₂Se₂S₄ groups"}, {"frequency_cm-1": 226, "symmetry": "Au (∥ b)", "relative_intensity": 5, "raman_active": false, "kinetic_energy": "S 83%", "motion": "bends P₂Se₂S₄ groups"}, {"frequency_cm-1": 246, "symmetry": "Ag", "relative_intensity": null, "raman_active": true, "kinetic_energy": "S 90%", "motion": "bends P₂Se₂S₄ groups"}, {"frequency_cm-1": 247, "symmetry": "Bg", "relative_intensity": null, "raman_active": true, "kinetic_energy": "S 65%, P 29%", "motion": "bends P₂Se₂S₄ groups"}, {"frequency_cm-1": 276, "symmetry": "Bu (⊥ b)", "relative_intensity": 9, "raman_active": false, "kinetic_energy": "S 64%, P 19%", "motion": "bends P₂Se₂S₄ groups"}, {"frequency_cm-1": 333, "symmetry": "Ag", "relative_intensity": null, "raman_active": true, "kinetic_energy": "S 62%, P 26%"}, {"frequency_cm-1": 375, "symmetry": "Bu (⊥ b)", "relative_intensity": 15, "raman_active": false, "kinetic_energy": "P 53%, S 25%, Se 21%", "motion": "stretches P–Se"}, {"frequency_cm-1": 486, "symmetry": "Ag", "relative_intensity": null, "raman_active": true, "kinetic_energy": "P 83%"}, {"frequency_cm-1": 509, "symmetry": "Bu (⊥ b)", "relative_intensity": 80, "raman_active": false, "kinetic_energy": "P 57%, S 40%", "motion": "stretches P–S symmetrically"}, {"frequency_cm-1": 551, "symmetry": "Ag", "relative_intensity": null, "raman_active": true, "kinetic_energy": "P 73%, S 27%", "motion": "stretches P–S symmetrically"}, {"frequency_cm-1": 561, "symmetry": "Bg", "relative_intensity": null, "raman_active": true, "kinetic_energy": "P 62%, S 38%", "motion": "stretches P–S antisymmetrically"}, {"frequency_cm-1": 561, "symmetry": "Au (∥ b)", "relative_intensity": 100, "raman_active": false, "kinetic_energy": "P 60%, S 40%", "motion": "stretches P–S antisymmetrically"}]}, "structure": {"cell": {"a": 6.109, "b": 10.396, "c": 6.917, "beta": 106.89}, "sites": [["Zn", "4g", 0, 0.1693, 0], ["P", "4i", 0.4376, 0, 0.8336], ["Se", "4i", 0.2464, 0, 0.2564], ["S", "8j", 0.2442, 0.3345, 0.2394]], "relaxed_in": "r²SCAN+rVV10", "starting_structure": "a calculated one, made by putting other elements into a structure from the Materials Project or the Crystallography Open Database and relaxing it with the learned potential PET-OMat"}, "ground_state": {"method": "r²SCAN+rVV10", "program": "dft", "energy_above_hull_meV_per_atom": 5, "magnetic_order": "none"}, "notes_on_the_results": {"notes": ["The Born charges, as means over directions and each element's atoms, are 2.47 for Zn, 2.20 for P, −1.36 for Se and −1.65 for S. A line's dipole needn't follow from the mean Born charges, since their principal values run from 1.37 to 3.06 for Zn, from 0.73 to 2.97 for P, from −2.10 to −0.65 for Se and from −2.69 to −0.71 for S."]}, "run_times": {"this_property": ["r²SCAN+rVV10 finite-difference Γ-point phonons with their ground state (10 atoms, 84 k-points): 34 s on 16 vCPUs (AMD EPYC).", "r²SCAN DFPT permittivity and Born charges with their ground state (10 atoms, 84 k-points, further k-points of its own for the field's response): 30 s on 16 vCPUs (AMD EPYC).", "Together these used 17 vCPU-minutes."]}}